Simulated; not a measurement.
{"formula": "CsH2PO4", "space_group": "P2_1", "property": "Seebeck coefficient against doping and temperature", "of": {"carriers": "electrons"}, "method": {"name": "Boltzmann equation at a constant relaxation time, on r²SCAN's bands with spin–orbit coupling", "program": "The DFT code and BoltzTraP2 26.3.1", "known_error": "In our only tests with gaps over 1 eV in r²SCAN, on three oxides and TiCoSb, whose gaps reach 2.2 eV, it fell short of all 14 measured coefficients, typically by a third."}, "notes": ["BoltzTraP2 interpolated the bands from 140 k-points that symmetry leaves distinct, and misses further points near the edges by about 1 meV.", "Each mass is that of one parabolic band with as many electrons and the same conductivity or Seebeck coefficient.", "The values without an axis are for grains of all orientations side by side. In so low a symmetry the axes are the conductivity's principal ones, which are found anew at each doping and temperature.", "While one sign of carrier conducts, the coefficient depends on how the relaxation time changes with energy, and not on its length. The second set of values has scattering in proportion to the density of states, which in doped crystals missed measurements by more, nearly always falling short, and sometimes had the wrong sign.", "The highest power factor is sought among the dopings of 10¹⁷ to 10²¹ per cm³ that give the coefficient the carriers' own sign, and leave the Fermi level within 0.5 eV of the gap.", "Doping only moves the Fermi level in the static crystal's bands, which is crude at 10²¹ per cm³. Phonon drag and polarons are left out, and whether the crystal can be so doped or so heated isn't calculated.", "The remaining notes are on the crystal's structure and ground state.", "The gap in r²SCAN is typically 20 to 30% too narrow, by our tests."], "caution": "Some of these results are doubtful; see the notes after them.", "values": {"net_doping_per_cm3": [1e+18, 1e+19, 1e+20, 1e+21], "seebeck_coefficient_microvolt_per_K": {"300 K": [-398, -208, -66, null], "600 K": [-488, -293, -120, null], "900 K": [-541, -344, -161, null]}, "seebeck_coefficient_with_scattering_by_density_of_states_microvolt_per_K": {"300 K": [-349, -166, -43, null], "600 K": [-440, -247, -85, null], "900 K": [-492, -296, -120, null]}, "seebeck_coefficient_by_axis_microvolt_per_K": {"best conducting": {"300 K": [-398, -208, -66, null], "600 K": [-488, -293, -120, null], "900 K": [-542, -345, -162, null]}, "second": {"300 K": [-398, -208, -66, null], "600 K": [-488, -293, -120, null], "900 K": [-541, -344, -161, null]}, "third": {"300 K": [-398, -208, -66, null], "600 K": [-488, -293, -120, null], "900 K": [-541, -344, -161, null]}}, "conductivity_over_relaxation_time_1e18_per_ohm_m_s": {"300 K": [0.058, 0.58, 5.6, null], "600 K": [0.057, 0.57, 5.5, null], "900 K": [0.056, 0.56, 5.4, null]}, "conductivity_over_relaxation_time_by_axis_1e18_per_ohm_m_s": {"best conducting": {"300 K": [0.061, 0.61, 5.9, null], "600 K": [0.06, 0.59, 5.8, null], "900 K": [0.058, 0.58, 5.7, null]}, "second": {"300 K": [0.057, 0.57, 5.5, null], "600 K": [0.056, 0.56, 5.5, null], "900 K": [0.055, 0.55, 5.4, null]}, "third": {"300 K": [0.057, 0.57, 5.5, null], "600 K": [0.055, 0.55, 5.4, null], "900 K": [0.054, 0.54, 5.3, null]}}, "fermi_level_above_the_conduction_band_bottom_eV": {"300 K": [-0.05, 0.02, 0.16, null], "600 K": [-0.16, -0.04, 0.14, null], "900 K": [-0.29, -0.11, 0.12, null]}, "conductivity_mass_in_electron_masses": {"300 K": [0.48, 0.49, 0.5, null], "600 K": [0.49, 0.5, 0.51, null], "900 K": [0.51, 0.51, 0.52, null]}, "seebeck_mass_in_electron_masses": {"300 K": [0.48, 0.48, 0.48, null], "600 K": [0.48, 0.48, 0.48, null], "900 K": [0.48, 0.48, 0.49, null]}, "highest_power_factor_over_relaxation_time_1e10_W_per_m_K2_s": {"300 K": 2.9, "600 K": 8.0, "900 K": 14}, "doping_at_that_power_factor_per_cm3": {"300 K": 3e+19, "600 K": 8e+19, "900 K": 1e+20}, "seebeck_coefficient_at_that_power_factor_microvolt_per_K": {"300 K": -131, "600 K": -132, "900 K": -135}, "gap_of_these_bands_eV": 5.97}, "structure": {"cell": {"a": 4.917, "b": 6.312, "c": 7.988, "beta": 108.83}, "sites": [["Cs", "2a", 0.0235, 0, 0.2648], ["H", "2a", 0.1771, 0.4931, 0.3542], ["H", "2a", 0.5146, 0.2337, -0.0284], ["P", "2a", 0.4719, 0.9871, 0.7622], ["O", "2a", 0.1515, 0.9944, 0.6761], ["O", "2a", 0.3923, 0.4956, 0.392], ["O", "2a", 0.4135, 0.2964, 0.1211], ["O", "2a", 0.413, 0.6988, 0.1323]], "relaxed_in": "r²SCAN", "starting_structure": "a measured one, of the deuterated compound, from the Crystallography Open Database"}, "ground_state": {"method": "r²SCAN", "program": "dft", "energy_above_hull_meV_per_atom": 0, "magnetic_order": "none"}, "notes_on_the_results": {"notes": ["The bands have a gap of 5.97 eV, against a gap of 5.97 eV without spin–orbit coupling.", "Within 0.3 eV of their bottom, the conduction bands have minima at Γ (one valley).", "A null Seebeck coefficient at one doping is where the Fermi level would lie over 0.5 eV beyond the gap, which wasn't calculated."]}, "run_times": {"this_property": ["r²SCAN+SOC single point with band energies, 3 runs (16 atoms, 40 k-points): from 18 s (bands at 42 k-points) to 25 s (bands at 82 k-points) on 16 vCPUs (AMD EPYC), summing to 65 s.", "BoltzTraP2, band interpolation and Boltzmann transport (16 atoms, 14 bands, 140 irreducible k-points): 6 s on 4 vCPUs (AMD EPYC).", "BoltzTraP2, band interpolation and search for valleys (16 atoms, 14 bands, 140 irreducible k-points): 3 s on 4 vCPUs (AMD EPYC).", "Together these used 18 vCPU-minutes."]}}